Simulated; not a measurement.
{"formula": "Fr4Pb3F10", "space_group": "I4/mmm", "property": "relaxed structure and formation energy", "method": {"name": "r²SCAN", "program": "dft", "known_error": "On oxides and halides in our tests, it missed measured formation enthalpies by 0.07 eV per atom and volumes by 1% on average."}, "notes": ["A learned potential took the relaxation's first steps, and DFT finished it. No distortion of lower symmetry was looked for, except any that an order of spins or orbitals brings, so the crystal may be unstable against one.", "The values with spin–orbit coupling rest on a further run, with no atom moved. All the others leave it out. In our tests on four compounds of Pb, formation energies lay 0.12 eV per atom below measured enthalpies on average without the coupling, and 0.03 below with it.", "The hull is built from a list of measured and predicted phases of these elements, in the same method. Most of those were relaxed by a learned potential and then loosely by DFT, which in a few left the potential's cell as it was.", "A label such as Fr1 counts that element's sites, in the structure's order.", "The formation energy is relative to bcc Fr (a calculated form, as the solid has never been made), fcc Pb and F₂ molecules.", "Our list of phases has no other structure of this formula, so none was compared.", "Nearly all the compounds of Fr from which the hull is built are copies of like elements' compounds, so a missing competing phase is likelier than usual.", "Francium has no stable isotope, so this crystal is radioactive.", "Without spin–orbit coupling, the gap in r²SCAN of a halide of Tl or Pb is typically about 10% too narrow.", "With spin–orbit coupling a gap in r²SCAN is usually too narrow, so it needn't be nearer the real one than the gap without."], "structure": {"cell": {"a": 4.853, "c": 34.689}, "sites": [["Fr", "4e", 0, 0, 0.2956], ["Fr", "4e", 0, 0, 0.4306], ["Pb", "2a", 0, 0, 0], ["Pb", "4e", 0, 0, 0.1412], ["F", "4c", 0, 0.5, 0], ["F", "4e", 0, 0, 0.0699], ["F", "4e", 0, 0, 0.21], ["F", "8g", 0, 0.5, 0.1414]], "relaxed_in": "r²SCAN", "before_relaxation": {"source": "a guess, made by putting other elements into another crystal's structure, with its cell estimated from like compounds, by learned potentials and a fit to DFT's volumes", "space_group": "I4/mmm", "cell": {"a": 4.907, "c": 34.804}, "sites": [["Fr", "4e", 0, 0, 0.2959], ["Fr", "4e", 0, 0, 0.4302], ["Pb", "2a", 0, 0, 0], ["Pb", "4e", 0, 0, 0.1427], ["F", "4c", 0, 0.5, 0], ["F", "4e", 0, 0, 0.0706], ["F", "4e", 0, 0, 0.2121], ["F", "8g", 0, 0.5, 0.1427]]}}, "values": {"formation_energy_eV_per_atom": -2.686, "energy_above_hull_meV_per_atom": 1, "band_gap_eV": 3.45, "gap_is_direct": true, "least_direct_gap_eV": 3.45, "density_g_per_cm3": 6.93, "volume_Å3_per_atom": 24.03, "magnetic_order": "none", "formation_energy_with_spin_orbit_eV_per_atom": -2.622, "band_gap_with_spin_orbit_eV": 2.47, "least_direct_gap_with_spin_orbit_eV": 2.47, "dimensions_of_bonding": 3, "is_polar": false, "nearest_neighbours_Å": {"Pb–F": 2.39, "Fr–F": 2.97}, "neighbours": {"Fr1": "9 F (1 at 2.97, 4 at 3.27 and 4 at 3.44 Å)", "Fr2": "12 F (4 at 3.42, 4 at 3.43 and 4 at 3.48 Å) [FrF₁₂ cuboctahedron]", "Pb1 and Pb2": "6 F at 2.39 to 2.47 Å [PbF₆ octahedron]", "F1, F2 and F4": "2 Pb at 2.42 to 2.47 Å (180° apart) and 4 Fr at 3.27 to 3.48 Å", "F3": "1 Pb at 2.39 Å and 5 Fr (1 at 2.97 and 4 at 3.44 Å)"}, "lowest_mixture_of_other_formulas": [{"formula": "FrPbF3", "space_group": "R3c", "share_of_atoms": 0.882, "formation_energy_eV_per_atom": -2.677, "structure_is_by_analogy": true}, {"formula": "FrF", "space_group": "Fm-3m", "share_of_atoms": 0.118, "formation_energy_eV_per_atom": -2.761, "structure_is_by_analogy": true}], "energy_above_that_mixture_meV_per_atom": 1}, "notes_on_the_results": {"notes": ["Through its 6 F, Pb1 shares corners with 6 Pb (Pb–F–Pb 180°). Through its 6 F, Pb2 shares corners with 5 Pb (Pb–F–Pb 180°). That count leaves out Fr.", "The relaxed crystal is itself among the listed phases, one built by analogy with a form of Cs₄Pb₃F₁₀.", "No moments survive from a start with parallel spins.", "The band gap is direct, at the zone-boundary point k = (0.5, 0.5, 0). Here k is in the reciprocal axes of the conventional cell."]}, "run_times": {"relaxation_and_ground_state": ["The learned potential PET-MAD, first guess at the structure, which DFT may not use (17 atoms): 7 s on 4 vCPUs (AMD EPYC).", "r²SCAN single point, 3 runs (17 atoms): from 14 s (25 k-points) to 48 s (128 k-points) on 4 vCPUs (Intel Xeon), summing to 97 s.", "r²SCAN relaxation (17 atoms, 25 k-points, 7 steps): 58 s on 4 vCPUs (Intel Xeon).", "r²SCAN single point with band energies (17 atoms, 25 k-points, bands at 31 k-points): 8 s on 16 vCPUs (Intel Xeon).", "r²SCAN single point with band energies (17 atoms, 25 k-points, bands at 8 k-points): 20 s on 4 vCPUs (Intel Xeon).", "r²SCAN+SOC single point with band energies, 2 runs (17 atoms, 25 k-points): 44 s (bands at 8 k-points) and 3.1 min (with a search for the band edges over many further k-points) on 16 vCPUs.", "Together these used 75 vCPU-minutes."]}}